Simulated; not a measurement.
{"material": "amorphous SiO₂/largely crystalline HfO₂ with an oxide layer of 75% Nb and 25% Al", "family": "dipole layers between amorphous silica and largely crystalline hafnia", "design": {"dopant": "Nb", "codopant": "Al", "share": 25}, "added_cations_1e14_per_cm2": {"Al": 1.81, "Nb": 5.44}, "method": "Learned potentials made this structure. NEP89 quenched the two films, and PET-MAD relaxed them, and then, with every mass set to 25 u, melted the middle of the stack at 5000 K, held it at 3200 K for 4.5 ps, cooled it to 1400 K in 9 ps and then to 100 K, and relaxed it. r²SCAN at 500 eV (PAW, Γ point, dipole correction) then relaxed it for up to 12 steps, towards 0.12 eV/Å. Atoms tagged 0 stayed where the potentials put them, and those tagged 2 moved as one body. The undoped stacks' and crystalline oxides' values were calculated beforehand in the DFT code, with the same PAW files. A threshold shift is the vacuum step of a blank, which is the same stack with a layer of HfO₂, less this stack's.", "check_against_measurements": "This method missed its check: for six elements, differences between mean shifts were 0.32 V off, where 0.25 was allowed and predicting no change gives 0.44. That supports a large change's direction, and not its size. The other quantities are unchecked. Measured with Al alone, in other stacks: +40 mV for each 10¹⁴/cm² (Suarez-Segovia et al., IEEE Electron Device Letters), and +0.12 V for 0.56 nm of its oxide (Zheng et al., IEEE Transactions on Electron Devices, 2022). No measured shift was compared for Nb.", "limits": "There is no silicon channel, gate metal or fixed charge, and the layer was put at the interface by hand. The potentials have no explicit long-range electrostatics. PET-MAD's energies favour large dipoles more than r²SCAN's do, so it probably exaggerates differences between layers. The slab's free faces can set its gap. The melt's height is fixed by an assumed volume for each oxide, which the added thickness mostly repeats.", "note": "This is one small glass. Its step scatters from glass to glass by 0.6 to 1.2 V, depending on the layer, so only the mean of many is a prediction. A state's shares are as the DFT code divides it among the atoms, and another division would give other shares.", "zero_of_the_shifts": "The blank only adds HfO₂ to HfO₂, which should shift nothing, yet its vacuum step lies 0.26 ± 0.05 V from that of the stack with no layer, for an unknown cause. So the zero of these shifts is unsure by about that much, and those from the blank were mostly more negative than the measured ones. This layer's mean shift is negative from the blank and positive from the stack with no layer, so the calculation doesn't show which way it moves a threshold.", "threshold_shift_of_all_cells_V": {"mean": -0.023, "standard_error": 0.067, "cells": 127, "mean_from_the_stack_with_no_layer": 0.238}, "r2SCAN": {"vacuum_step_hafnia_less_silica_eV": -1.386, "slab_gap_eV": 3.179, "highest_filled_state_shares": {"O": 0.95, "Si": 0.0, "Hf": 0.05, "Al": 0.0, "Nb": 0.0}, "lowest_empty_state_shares": {"O": 0.32, "Si": 0.01, "Hf": 0.02, "Al": 0.0, "Nb": 0.66}, "threshold_shift_V": -0.076, "largest_force_left_eV_per_angstrom": 0.095, "dopants": {"Al": {"effective_coordination_number": 4.24, "oxygen_bond_angstrom": 1.809, "share_of_its_oxygens_on_Si": 0.22, "share_of_its_oxygens_on_Hf": 0.78}, "Nb": {"effective_coordination_number": 4.76, "oxygen_bond_angstrom": 1.923, "share_of_its_oxygens_on_Si": 0.17, "share_of_its_oxygens_on_Hf": 0.71}}, "Si_O_Si_bridges": 45, "oxygens_on_one_Si": 6, "O_O_bonds": 0}, "structure_from_the_learned_potentials": {"cell_angstrom": [10.5, 10.5, 30.0], "elements": "O Si O O O O O O O O O O O Si Si Si O O Si Si O O O O Si Si O Si Si O Si O Si O O O O Si O Si Si O O O Si O O O O O Si O O O O O O O Si O Si O Si O O Si Si Si Si O O O Hf O O Hf Hf O O O O O O O O O O O O Hf O O O Hf O Hf O O O O O O Hf O Hf O O Hf Hf Hf O O Hf O O O Hf Hf O O O O Hf O Hf Hf O Hf O Hf O Hf O O Hf Hf O O O Hf O O O Hf Al O O Nb O O Nb O O O Nb Nb O O Al O O Nb O O Nb O O O O O", "tags": "01100111000100001100110111110001100100111000001010010110000111100011001111121122222111212221111211212221112211212222112211212122112221122211121211111111111111111111111111", "positions_angstrom": [[9.02, 7.674, 6.376], [7.884, 8.543, 12.503], [3.609, 5.813, 10.836], [6.569, 7.898, 8.986], [5.704, 0.952, 8.027], [2.803, 8.103, 12.257], [5.964, 6.373, 10.82], [2.53, 1.857, 9.699], [7.184, 9.766, 6.438], [5.627, 4.313, 5.81], [6.888, 3.154, 7.694], [1.185, 3.463, 11.598], [9.786, 10.264, 6.335], [10.114, 6.482, 6.714], [3.222, 9.884, 6.656], [6.782, 3.162, 6.066], [9.002, 9.563, 13.222], [10.397, 5.163, 13.089], [4.653, 4.762, 7.075], [9.652, 3.538, 6.35], [2.234, 4.368, 9.422], [1.867, 6.597, 14.215], [3.261, 10.345, 8.208], [5.808, 2.798, 10.041], [4.907, 5.684, 11.814], [2.288, 5.935, 9.906], [1.927, 9.984, 10.598], [0.369, 5.982, 14.436], [9.175, 4.836, 8.972], [6.327, 1.685, 5.576], [5.993, 0.391, 6.504], [6.8, 10.284, 10.19], [2.91, 9.664, 11.856], [0.166, 2.249, 6.209], [3.303, 5.57, 6.651], [0.344, 4.847, 15.673], [5.41, 5.811, 8.041], [2.508, 6.942, 7.068], [4.367, 10.072, 11.274], [5.251, 2.851, 11.555], [7.619, 8.966, 9.628], [2.224, 7.022, 8.66], [3.272, 8.268, 6.576], [9.987, 6.098, 8.306], [8.67, 9.215, 6.866], [1.891, 0.118, 6.034], [8.348, 8.38, 10.956], [4.352, 3.371, 7.912], [5.893, 1.492, 12.174], [10.084, 5.055, 5.904], [0.534, 0.724, 6.738], [9.625, 4.46, 10.48], [1.067, 7.062, 6.356], [2.618, 10.39, 13.297], [5.628, 4.267, 12.22], [8.748, 9.251, 8.488], [8.274, 3.358, 5.494], [9.363, 3.619, 7.934], [5.638, 2.512, 8.5], [3.648, 2.966, 11.562], [5.906, 10.475, 11.544], [4.422, 6.307, 13.226], [0.274, 4.822, 11.554], [4.597, 10.316, 5.936], [0.81, 0.624, 8.368], [6.348, 6.304, 9.241], [2.396, 3.183, 10.557], [3.204, 7.309, 13.625], [2.168, 0.381, 9.257], [7.698, 5.417, 9.236], [6.528, 9.46, 12.628], [1.05, 6.126, 10.936], [10.352, 5.224, 17.706], [0.228, 0.09, 18.749], [5.366, 3.559, 18.927], [2.039, 0.845, 24.073], [2.164, 10.136, 20.302], [9.492, 6.387, 19.485], [3.788, 7.244, 24.505], [3.788, 10.051, 24.445], [7.286, 10.053, 24.453], [7.289, 1.994, 24.504], [3.788, 4.802, 24.45], [7.178, 3.777, 20.894], [0.182, 2.856, 17.221], [1.459, 5.135, 19.068], [9.028, 4.848, 22.497], [8.877, 8.7, 18.456], [9.037, 7.57, 22.689], [9.037, 0.848, 24.075], [5.536, 10.096, 22.492], [7.69, 4.915, 15.12], [0.788, 7.044, 17.507], [6.857, 4.474, 16.78], [0.369, 9.114, 20.885], [2.038, 6.096, 24.078], [5.848, 8.299, 18.59], [7.221, 6.277, 20.414], [9.027, 10.097, 22.491], [6.869, 7.474, 15.892], [7.286, 4.804, 24.459], [5.537, 4.848, 22.496], [5.539, 0.847, 24.077], [7.355, 9.032, 20.798], [8.852, 4.798, 20.509], [3.772, 8.848, 20.862], [3.788, 1.992, 24.503], [0.289, 3.433, 22.977], [10.491, 2.204, 19.229], [2.596, 6.84, 18.623], [2.036, 4.844, 22.495], [1.927, 1.359, 15.713], [3.79, 8.682, 22.974], [2.039, 2.317, 22.686], [5.538, 7.569, 22.692], [2.035, 10.093, 22.49], [5.522, 4.991, 20.218], [9.142, 9.901, 20.217], [0.286, 10.052, 24.443], [0.289, 7.244, 24.503], [2.0, 9.455, 16.189], [1.868, 1.666, 19.806], [0.289, 8.681, 22.973], [3.587, 5.967, 20.178], [7.288, 3.438, 22.98], [0.466, 9.044, 17.465], [7.29, 7.246, 24.506], [3.789, 3.433, 22.977], [5.086, 4.239, 15.854], [5.515, 9.626, 20.129], [0.29, 1.993, 24.502], [9.037, 6.098, 24.08], [5.54, 2.32, 22.691], [8.48, 5.964, 17.323], [5.169, 7.953, 16.606], [5.539, 6.097, 24.081], [9.038, 2.321, 22.689], [0.287, 4.802, 24.448], [2.172, 8.815, 18.775], [3.732, 2.428, 19.058], [4.298, 1.457, 14.822], [2.038, 7.567, 22.688], [9.76, 7.025, 14.912], [7.288, 8.686, 22.977], [2.161, 4.695, 20.671], [9.887, 9.943, 15.987], [2.337, 3.633, 14.676], [8.978, 0.229, 14.678], [6.65, 0.297, 18.68], [6.205, 5.822, 18.24], [7.73, 7.104, 18.723], [3.895, 8.343, 14.699], [7.302, 0.321, 15.393], [4.881, 9.925, 16.357], [6.283, 0.921, 17.024], [3.258, 10.31, 15.122], [3.731, 6.705, 17.111], [9.884, 1.915, 14.431], [8.021, 6.605, 14.828], [3.583, 3.568, 20.816], [4.623, 1.733, 17.298], [0.769, 2.77, 15.45], [9.036, 1.339, 20.17], [9.217, 3.844, 18.802], [3.732, 3.015, 15.824], [7.678, 7.168, 13.222], [0.335, 3.715, 20.854], [7.25, 2.508, 16.939], [2.811, 3.344, 17.458], [4.127, 0.573, 19.781]]}, "structure_after_r2SCAN": {"cell_angstrom": [10.5, 10.5, 30.0], "elements": "O Si O O O O O O O O O O O Si Si Si O O Si Si O O O O Si Si O Si Si O Si O Si O O O O Si O Si Si O O O Si O O O O O Si O O O O O O O Si O Si O Si O O Si Si Si Si O O O Hf O O Hf Hf O O O O O O O O O O O O Hf O O O Hf O Hf O O O O O O Hf O Hf O O Hf Hf Hf O O Hf O O O Hf Hf O O O O Hf O Hf Hf O Hf O Hf O Hf O O Hf Hf O O O Hf O O O Hf Al O O Nb O O Nb O O O Nb Nb O O Al O O Nb O O Nb O O O O O", "tags": "01100111000100001100110111110001100100111000001010010110000111100011001111121122222111212221111211212221112211212222112211212122112221122211121211111111111111111111111111", "positions_angstrom": [[9.02, 7.674, 6.376], [7.917, 8.566, 12.466], [3.628, 5.792, 10.844], [6.569, 7.898, 8.986], [5.704, 0.952, 8.027], [2.93, 8.129, 12.189], [5.976, 6.374, 10.817], [2.555, 1.853, 9.696], [7.184, 9.766, 6.438], [5.627, 4.313, 5.81], [6.888, 3.154, 7.694], [1.204, 3.46, 11.566], [9.786, 10.264, 6.335], [10.114, 6.482, 6.714], [3.222, 9.884, 6.656], [6.782, 3.162, 6.066], [9.046, 9.613, 13.116], [10.461, 5.189, 13.058], [4.653, 4.762, 7.075], [9.652, 3.538, 6.35], [2.268, 4.366, 9.405], [1.955, 6.673, 14.137], [3.261, 10.345, 8.208], [5.818, 2.811, 10.035], [4.938, 5.671, 11.809], [2.321, 5.93, 9.898], [1.935, 9.991, 10.597], [0.474, 6.045, 14.36], [9.175, 4.836, 8.972], [6.327, 1.685, 5.576], [5.993, 0.391, 6.504], [6.844, 10.3, 10.166], [2.974, 9.692, 11.809], [0.166, 2.249, 6.209], [3.303, 5.57, 6.651], [0.494, 4.917, 15.59], [5.41, 5.811, 8.041], [2.508, 6.942, 7.068], [4.405, 10.131, 11.198], [5.278, 2.848, 11.554], [7.625, 8.963, 9.615], [2.224, 7.022, 8.66], [3.272, 8.268, 6.576], [9.987, 6.098, 8.306], [8.67, 9.215, 6.866], [1.891, 0.118, 6.034], [8.357, 8.358, 10.922], [4.352, 3.371, 7.912], [5.948, 1.498, 12.156], [10.084, 5.055, 5.904], [0.534, 0.724, 6.738], [9.634, 4.462, 10.478], [1.067, 7.062, 6.356], [2.705, 10.423, 13.246], [5.659, 4.258, 12.224], [8.748, 9.251, 8.488], [8.274, 3.358, 5.494], [9.363, 3.619, 7.934], [5.638, 2.512, 8.5], [3.673, 2.959, 11.558], [5.946, 10.492, 11.51], [4.491, 6.318, 13.218], [0.304, 4.826, 11.524], [4.597, 10.316, 5.936], [0.81, 0.624, 8.368], [6.348, 6.304, 9.241], [2.429, 3.183, 10.543], [3.305, 7.364, 13.576], [2.168, 0.381, 9.257], [7.698, 5.417, 9.236], [6.536, 9.449, 12.587], [1.074, 6.125, 10.909], [10.508, 5.313, 17.604], [0.305, 0.208, 18.597], [5.52, 3.644, 18.824], [2.19, 0.985, 23.955], [2.332, 10.246, 20.199], [9.64, 6.482, 19.344], [3.938, 7.384, 24.387], [3.938, 10.191, 24.328], [7.437, 10.193, 24.335], [7.44, 2.134, 24.386], [3.939, 4.942, 24.333], [7.327, 3.907, 20.771], [0.331, 2.93, 17.108], [1.601, 5.231, 18.965], [9.179, 4.988, 22.379], [8.998, 8.79, 18.336], [9.188, 7.709, 22.572], [9.188, 0.987, 23.958], [5.687, 10.236, 22.374], [7.835, 4.952, 15.034], [0.917, 7.14, 17.4], [6.996, 4.53, 16.687], [0.512, 9.246, 20.758], [2.189, 6.236, 23.96], [5.961, 8.379, 18.494], [7.375, 6.396, 20.277], [9.178, 10.237, 22.374], [7.03, 7.531, 15.88], [7.437, 4.944, 24.341], [5.688, 4.988, 22.378], [5.69, 0.986, 23.959], [7.499, 9.159, 20.691], [9.005, 4.907, 20.393], [3.92, 8.965, 20.742], [3.939, 2.132, 24.385], [0.44, 3.572, 22.86], [10.629, 2.293, 19.115], [2.714, 6.95, 18.526], [2.186, 4.984, 22.377], [2.104, 1.465, 15.636], [3.941, 8.822, 22.857], [2.19, 2.457, 22.568], [5.689, 7.709, 22.574], [2.186, 10.232, 22.372], [5.672, 5.101, 20.091], [9.278, 10.025, 20.099], [0.437, 10.191, 24.325], [0.44, 7.384, 24.385], [2.133, 9.572, 16.128], [2.012, 1.746, 19.67], [0.44, 8.821, 22.856], [3.727, 6.074, 20.068], [7.439, 3.577, 22.862], [0.586, 9.143, 17.361], [7.44, 7.385, 24.388], [3.94, 3.573, 22.859], [5.235, 4.311, 15.739], [5.666, 9.73, 20.008], [0.441, 2.132, 24.384], [9.188, 6.238, 23.963], [5.691, 2.459, 22.574], [8.626, 6.019, 17.203], [5.299, 8.016, 16.522], [5.69, 6.237, 23.964], [9.189, 2.461, 22.572], [0.438, 4.942, 24.331], [2.286, 8.923, 18.679], [3.876, 2.529, 18.933], [4.45, 1.522, 14.718], [2.189, 7.706, 22.57], [9.874, 7.09, 14.841], [7.438, 8.826, 22.86], [2.314, 4.802, 20.555], [10.005, 9.965, 15.835], [2.479, 3.718, 14.56], [9.1, 0.296, 14.554], [6.812, 0.366, 18.547], [6.329, 5.906, 18.124], [7.875, 7.186, 18.575], [4.006, 8.408, 14.627], [7.429, 0.388, 15.277], [5.02, 9.983, 16.267], [6.414, 1.001, 16.904], [3.398, 10.39, 15.05], [3.839, 6.799, 17.019], [10.057, 1.953, 14.325], [8.149, 6.651, 14.79], [3.727, 3.672, 20.696], [4.744, 1.804, 17.178], [0.912, 2.85, 15.342], [9.182, 1.461, 20.085], [9.364, 3.934, 18.696], [3.873, 3.098, 15.705], [7.738, 7.2, 13.206], [0.49, 3.823, 20.74], [7.397, 2.571, 16.838], [2.967, 3.462, 17.34], [4.284, 0.674, 19.652]]}, "run_times": ["melt and quench of 2 cells with the learned potential PET-MAD, 64 runs (170 atoms): 2,141 to 6,332 s each on 4 vCPUs (AMD EPYC, Intel Xeon).", "r²SCAN relaxation, 128 runs (170 atoms): 119 to 1,205 s each on 16 vCPUs (AMD EPYC, Intel Xeon).", "HSE06 single point, 4 runs (170 atoms): 407 to 812 s each on 16 vCPUs (AMD EPYC)."]}